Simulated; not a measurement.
{"formula": "TiGeO4", "space_group": "Cmmm", "property": "infrared spectrum", "method": {"name": "r²SCAN, from the harmonic vibrations at Γ and the Born charges", "program": "dft", "known_error": "In our tests of r²SCAN on 200 measured infrared and Raman lines of 41 crystals, half of the frequencies were within 1.6% and nine in ten within 7%, soft ones worst, but no intensity was compared with a measurement."}, "notes": ["By symmetry, the optical modes are 2Ag + 2B1g + B2g + B3g, seen in Raman spectra alone; and 3B1u + 3B2u + 3B3u, seen in infrared spectra alone.", "The lines are at their harmonic, transverse frequencies. Stability away from Γ wasn't calculated. Intensities are areas, averaged over directions and for a mole of the formula as it's written. A relative one has the largest as 100, and is null where symmetry forbids the line. Brackets give the direction of the field that is absorbed. Only the main shares of the kinetic energy are given. A line with no motion named may still stretch bonds.", "The remaining notes are on the crystal's structure and ground state.", "The gap in r²SCAN is typically 20 to 30% too narrow, by our tests."], "caution": "Some of these results are doubtful; see the notes after them.", "structure": {"cell": {"a": 6.384, "b": 6.42, "c": 2.894}, "sites": [["Ti", "2a", 0, 0, 0], ["Ge", "2c", 0.5, 0, 0.5], ["O", "4h", 0.2002, 0, 0.5], ["O", "4i", 0, 0.3098, 0]], "relaxed_in": "r²SCAN", "starting_structure": "a calculated one, made by putting other elements into a structure from the Materials Project or the Crystallography Open Database and relaxing it with the learned potential PET-OMat"}, "values": {"infrared_active_lines": 9, "strongest_line_cm-1": 293, "its_intensity_km_per_mol": 2163, "total_intensity_km_per_mol": 8971, "highest_polar_longitudinal_frequency_cm-1": 813, "lines": [{"frequency_cm-1": 117, "symmetry": "B1u (∥ c)", "relative_intensity": 61, "raman_active": false, "kinetic_energy": "Ti 74%, Ge 16%", "motion": "stretches Ti–O"}, {"frequency_cm-1": 155, "symmetry": "B1g", "relative_intensity": null, "raman_active": true, "kinetic_energy": "O 100%"}, {"frequency_cm-1": 244, "symmetry": "B2u (∥ b)", "relative_intensity": 88, "raman_active": false, "kinetic_energy": "O 63%, Ti 31%"}, {"frequency_cm-1": 281, "symmetry": "B3u (∥ a)", "relative_intensity": 70, "raman_active": false, "kinetic_energy": "O 57%, Ge 43%", "motion": "stretches Ge–O"}, {"frequency_cm-1": 293, "symmetry": "B1u (∥ c)", "relative_intensity": 100, "raman_active": false, "kinetic_energy": "O 67%, Ge 33%", "motion": "stretches Ti–O"}, {"frequency_cm-1": 383, "symmetry": "B3u (∥ a)", "relative_intensity": 0, "raman_active": false, "kinetic_energy": "Ti 51%, O 32%, Ge 17%"}, {"frequency_cm-1": 385, "symmetry": "B2u (∥ b)", "relative_intensity": 4, "raman_active": false, "kinetic_energy": "Ti 41%, Ge 41%, O 18%"}, {"frequency_cm-1": 453, "symmetry": "B3g", "relative_intensity": null, "raman_active": true, "kinetic_energy": "O 100%", "motion": "stretches Ge–O"}, {"frequency_cm-1": 464, "symmetry": "B1g", "relative_intensity": null, "raman_active": true, "kinetic_energy": "O 100%"}, {"frequency_cm-1": 478, "symmetry": "B2g", "relative_intensity": null, "raman_active": true, "kinetic_energy": "O 100%", "motion": "stretches Ti–O"}, {"frequency_cm-1": 529, "symmetry": "B1u (∥ c)", "relative_intensity": 7, "raman_active": false, "kinetic_energy": "O 89%", "motion": "stretches Ge–O"}, {"frequency_cm-1": 539, "symmetry": "B2u (∥ b)", "relative_intensity": 44, "raman_active": false, "kinetic_energy": "O 85%", "motion": "stretches Ge–O"}, {"frequency_cm-1": 614, "symmetry": "B3u (∥ a)", "relative_intensity": 40, "raman_active": false, "kinetic_energy": "O 76%, Ti 22%", "motion": "stretches Ti–O"}, {"frequency_cm-1": 639, "symmetry": "Ag", "relative_intensity": null, "raman_active": true, "kinetic_energy": "O 100%", "motion": "stretches Ge–O and Ti–O"}, {"frequency_cm-1": 826, "symmetry": "Ag", "relative_intensity": null, "raman_active": true, "kinetic_energy": "O 100%", "motion": "stretches Ge–O and Ti–O"}]}, "ground_state": {"method": "r²SCAN", "program": "dft", "energy_above_hull_meV_per_atom": 15, "magnetic_order": "none"}, "notes_on_the_results": {"notes": ["The second strongest line, at 244 cm⁻¹, is 88% as strong as the strongest, so a small error could make them change places.", "The Born charges, as means over directions and each element's atoms, are 5.71 for Ti, 4.86 for Ge and −2.64 for O."]}, "run_times": {"this_property": ["r²SCAN DFPT Γ-point phonons, permittivity and Born charges with their ground state (6 atoms, 252 k-points, further k-points of its own for the field's response): 43 s on 4 vCPUs (Intel Xeon 6975P-C).", "r²SCAN DFPT Γ-point phonons with their ground state (6 atoms, 1,000 k-points): 91 s on 4 vCPUs (Intel Xeon Platinum 8488C).", "Together these used 8.9 vCPU-minutes."]}}